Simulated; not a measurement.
{"formula": "BaVTeO6", "space_group": "P-31c", "property": "orbital make-up of the electronic states", "method": {"name": "r²SCAN, with Löwdin's projections of the states", "program": "our DFT code", "known_error": "In our tests on 61 crystals, our DFT code and VASP agreed within 0.05 eV on a centre and 1 point on a share nine times in ten, but another choice of orbitals often changes a share by 10 to 60% of itself, and typically moves a centre by 0.1 eV, or by 0.3 for an early metal's d and 0.7 for a metal's p."}, "notes": ["Our DFT code projects the states on free atoms' orbitals, made orthogonal by Löwdin's method, and our own script averages over energy, so counts and shares are approximate.", "A shell's centre is the mean energy of the middle 80% of its filled states, over all its element's atoms, and its marks are the means around their 10% and 90% points. Its count includes its share of the bonds, so a formally empty shell has one too.", "What a shell has below the lowest energy that is counted, as in the 2s bands of N, O and F, is left out, so its count can be short.", "Energies are from the valence-band top, and states are counted down to −12 eV, or −17 for Ba 5p and Te 5s. A shell may have gaps between its marks, so its centre is a mean and needn't be a level. Weight in a distant band can pull a mark far out, and the centre too.", "The shares of the highest filled and the lowest empty state are means over any states that are degenerate with them. Those within 0.3 eV can differ, since a flatter band nearby can outweigh that state.", "The rest of the states lies in shells that aren't named, such as most elements' outer s, or in no orbital, as between the atoms. Most metals' empty p shells aren't projected on, so their neighbours' counts and shares take in part of that weight.", "The empty d shell of Ba is projected on for the shares, and not for the counts.", "The d shell of Ba is wide enough to take in part of the neighbours' states, so its weight in the filled states can be too high.", "These states are calculated without spin–orbit coupling, which would split Ba 5p and Te 5p.", "The remaining notes are on the crystal's structure and ground state.", "r²SCAN can choose the wrong magnetic order, or give one to a crystal that really has none."], "caution": "The crystal's structure or ground state is in some doubt; see the notes after the results.", "structure": {"cell": {"a": 5.203, "c": 11.444}, "sites": [["Ba", "2b", 0, 0, 0], ["V", "2c", "1/3", "2/3", 0.25], ["Te", "2d", "2/3", "1/3", 0.25], ["O", "12i", -0.0002, 0.3983, 0.654]], "relaxed_in": "r²SCAN", "starting_structure": "a calculated one from the Alexandria database"}, "values": {"filled_shells": {"Ba 5p": {"electrons_per_atom": 5.9, "centre_eV": -11.86, "lower_mark_eV": -12.1, "upper_mark_eV": -10.7}, "V 3d": {"electrons_per_atom": 2.9, "centre_eV": -3.65, "lower_mark_eV": -6.6, "upper_mark_eV": -0.1}, "Te 5s": {"electrons_per_atom": 0.7, "centre_eV": -10.58, "lower_mark_eV": -11.7, "upper_mark_eV": -7.5}, "Te 5p": {"electrons_per_atom": 1.2, "centre_eV": -6.85, "lower_mark_eV": -7.1, "upper_mark_eV": -5.3}, "O 2p": {"electrons_per_atom": 5.0, "centre_eV": -3.97, "lower_mark_eV": -6.9, "upper_mark_eV": -2.5}}, "shares_within_0.3_eV_of_the_valence_band_top_percent": {"V 3d": 73, "O 2p": 21, "Te 5s": 3, "Te 5p": 1, "Ba 5d": 1, "the rest": 2}, "shares_within_0.3_eV_of_the_conduction_band_bottom_percent": {"V 3d": 73, "O 2p": 21, "Te 5s": 1, "Te 5p": 1, "Ba 5d": 1, "the rest": 2}, "shares_of_the_highest_filled_state_percent": {"V 3d": 75, "O 2p": 21, "Te 5p": 1, "Te 5s": 1, "Ba 5d": 1, "the rest": 2}, "shares_of_the_lowest_empty_state_percent": {"V 3d": 74, "O 2p": 19, "Te 5s": 3, "Te 5p": 1, "Ba 5d": 1, "the rest": 2}}, "ground_state": {"method": "r²SCAN", "program": "our DFT code", "energy_above_hull_meV_per_atom": 55, "magnetic_order": "antiferromagnetic"}, "notes_on_the_results": {"notes": ["The highest energy at which Ba 5p holds most of the states is −11.73 eV, and the next band begins 0.65 eV above that.", "The remaining notes are on the crystal's structure and ground state.", "Without a U, the gap in r²SCAN of a compound with moments on an open d shell can be several times too narrow."]}, "run_times": {"this_property": ["Our DFT code, r²SCAN single point with density of states, 2 runs (36 atoms, 45 k-points, 330-point k-mesh for the density of states, spin-polarised): 1.9 to 5.1 min each on 16 vCPUs.", "Of these, the runs added for the analysis of the shells (methods run: r²SCAN) used 30 vCPU-minutes.", "Of these, the runs added for the analysis of the band edges (methods run: r²SCAN) used 81 vCPU-minutes.", "A calculation may also rest on runs that weren't added for it."]}}